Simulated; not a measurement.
{"film": "amorphous InGaZnO₄ of low density (5.53 g/cm³)", "defect": "an oxygen vacancy", "series": "Oxygen vacancies in amorphous InGaZnO₄ of low density (5.53 g/cm³), from site to site", "method": "Plane-wave PAW DFT in our DFT code, at the one k-point (¼, ¼, ¼) and at the film's own fixed lattice. r²SCAN found the structures, with the middle of a smooth cutoff at 330 eV in the searches and then at 540 eV. HSE06, DD-PBE0 and HISS are single points at those structures, at 510 eV. DD-PBE0 has 1/ε∞ = 0.292 of exact exchange, by the film's calculated ε∞, and HISS is a double range-separated hybrid. An even number of electrons was relaxed without spin, and then tested for a lower magnetic state in r²SCAN, but in the hybrids only at saddles with a narrow gap. \"HSE06, relaxed\" is no single point, but has each structure converged again in HSE06. At each charge DFT relaxed starting structures about the site, and for a full shell that stayed there a learned potential proposed more. The lowest form at the site was taken, which needn't be the lowest in the cell. Where hops were searched, it then settled, step by step, into any lower minimum that it reaches with its electrons kept, either over less than 0.2 eV or, if that minimum is no hop away, by a way no higher than its lowest hop. Values are for the settled form unless they say otherwise. A vacancy lies at that O site of the perfect film which is left over when all O are matched to those by the least movement, so it can move while trapped electrons stay on some of the same metals. An ionised one often settles at another site, and its main level then includes that move. Annealing, which wasn't done, would let an ionised one find lower sites and the glass close up further about it, and so raise its levels. A formation energy has the Fermi level at the conduction edge, counts O from ½O₂ and H from ½H₂ at rest, and has Kumagai and Oba's correction for a charge's images. A level (q/q′) is the Fermi level at which those charges tie. Levels are counted from the same method's conduction edge in the perfect cell, with its atoms at rest, so a negative one is in the gap and a positive one in the band. That edge is at Γ, from a 2×2×2 mesh. Electrons that spread over more than a quarter of the atoms are the band's, and give no value. Atoms' shares and charges, lengths and harmonic wavenumbers are r²SCAN's. A free energy adds the ideal gas and three modes for each atom that comes or goes, and no other change in the film's vibrations or edges. To see whether the glass itself had relaxed, each full shell's form was undone, with any missing O put back in the best of up to 25 holes. A form one hop away wasn't, and may include such a gain. It's the end of one of the lowest few hops, and others may end lower. In, Ga and Zn count as bonded to O within 2.65, 2.35 and 2.5 Å, and to H within 2.45, 2.2 and 2.25. A bond to O is broken or made if it passes that by 0.15 Å on both sides. Coordinates are in Å from the O, the vacant site, the H or the middle of two H.", "film's_making": "The film is modelled by 8 cubic, periodic and stoichiometric cells of 168 atoms, with no surface and no hydrogen of their own. A learned potential cooled each from a melt, at 10 K/ps from 1,900 to 700 K, in a swollen box that it then released, which left it less dense, with wider voids. r²SCAN relaxed the cells to zero pressure, though a cube keeps a shear stress of about 1 GPa, and aged them: it put a vacancy (neutral, and +2) or a proton at each O, or a hydride beside each metal atom, relaxed, undid that and relaxed again, and kept any form that was over 0.04 eV lower with no O–O or metal–metal bond. A wider search can still find lower ones. A sputtered or ALD film isn't made so, and its structure may differ.", "known_errors": "At 34 sites r²SCAN's search was repeated with twice the effort and another seed. Of their 60 forms, 49 kept their energy within 0.05 eV. Seven came out lower, by up to 0.4 eV (about 30% of r²SCAN's gap), and four higher, by up to 0.75. Forms in five compositions were relaxed again in cells eight times as large, in r²SCAN at the lower cutoff and with no new search. Some bare vacancies then gave their electrons to the band, and fell by 0.4 to 1.5 eV (30% of r²SCAN's gap or more), so the small cell can hold forms that a film wouldn't. They were all three neutral ones whose filled level lay within 0.3 eV of the conduction edge, three of 13 from there to 0.7, and seven of nine at +1 within 0.6, but none of 13 deeper forms. With electrons kept at the defect, 39 levels moved by 0.05 eV (root mean square; 4% of that gap), and 81 formation energies by 0.06, but 20 others, in which more than five atoms move over 0.5 Å, by 0.18 (15%). At the same structures, 16 r²SCAN levels differed in VASP by 0.04 eV, and 40 formation energies by 0.07 (root mean squares; 3 and 5% of the gap). From each method's conduction edge, 29 levels lay on average 0.57 eV higher in r²SCAN than in the RPA with G₀W₀'s edge, and 0.40 higher in HSE06 (19 and 14% of G₀W₀'s gap). DD-PBE0's and HISS's differed from the RPA's by 2 and 5% of it (root mean squares), though their gaps are 17% wider. Where the ionised vacancy barely stays at its site, how far it settles depends on the search. ", "lab_check": "We found no measured thermodynamic level or formation energy of this defect in an amorphous film, so those and their trends with composition are unchecked. In crystalline ZnO, each method makes the vacancy deep, with no stable +1 charge, as is observed. Its filled level's depth there was 32% (1.0 eV) less than its absorption peak's energy in HSE06, which misses our bar of 0.8 eV, and 9 to 11% less in DD-PBE0 and HISS. With no bar set, 53 neutral vacancies' filled levels in amorphous InGaZnO₄ were compared with the mean optical depths of states in two sorts of transistor, which were put down to vacancies only by comparison with DFT. On average HSE06's were 17 and 31% too shallow, DD-PBE0's 36 and 13% too deep, and HISS's within 15%. HSE06's gap of amorphous InGaZnO₄ is 21% under measured ones, and DD-PBE0's and HISS's are 8 to 9% over.", "cell": {"atoms": "In24 Ga24 Zn24 O96", "side_Å": 13.16, "film's_density_g/cm³": 5.53}, "site": "cell 4, site 141 (InGaZn), an O that was chosen at random, apart from its cell's others", "that_O_in_the_perfect_film": {"its_metals_(and_how_many_O_each_has)": "Ga at 1.85 Å (4 O), Zn at 1.93 Å (4 O), In at 2.10 Å (5 O)", "Bader_charge_e": -1.31, "electron's_potential_energy_over_the_mean_at_O_eV": 0.27, "atoms_within_3.5_Å_xyz": "O 0.00 0.00 0.00; Ga -0.53 1.00 -1.46; Zn 1.65 0.56 0.83; In -1.12 -1.34 1.16; Zn -0.97 2.09 1.29; O -0.90 2.53 -0.53; O -1.42 0.46 2.40; O 0.85 0.76 -2.69; O 0.43 -2.80 0.98; O 2.77 -0.82 1.44; O -2.89 -1.48 0.09; O -2.01 0.63 -2.48; O 0.85 2.20 2.25; O 2.56 2.02 0.01; O 0.47 -2.73 -1.92; Zn 1.23 -1.15 -2.94"}, "cell's_gap_eV": {"r²SCAN": 1.46, "HSE06": 2.6, "DD-PBE0": 3.71, "HISS": 3.5, "HSE06, relaxed": 2.68}, "calculated_static_permittivity_in_the_correction": 11.0, "charges": [{"charge": "+2", "starting_structures": "28, of which 4 went to another place or bonding", "film's_change": {"furthest_move": "O by 1.44 Å", "move_over_0.5_Å": "2 O, 2 Ga and 1 Zn", "bonds_broken": "1 In–O, 1 Ga–O and 1 Zn–O", "bonds_made": "1 In–O, 2 Ga–O and 1 Zn–O"}, "atoms_within_3.5_Å_xyz": "O 0.70 -0.03 -1.49; Ga -0.97 0.70 -1.34; Zn 1.79 0.22 0.02; O -2.12 -0.33 -0.26; In -1.18 -1.36 1.23; O -0.81 2.32 -0.50; O -1.29 0.47 2.32; Zn -0.99 2.23 1.34; O 0.39 -2.67 0.91; O 2.63 -0.86 1.32; O 2.57 1.97 0.09; Zn 1.13 -1.36 -2.78; Zn 0.43 0.68 3.33; O 0.74 2.43 2.36", "formation_energy_eV": {"r²SCAN": 3.94, "HSE06": 4.2, "DD-PBE0": 5.17, "HISS": 5.13, "HSE06, relaxed": 4.28}, "of_which_the_images'_correction_in_r²SCAN_eV": 0.42, "a_lower_form_one_hop_away": {"hop": "the vacancy moves", "barrier_in_r²SCAN_eV": 1.13, "formation_energy_eV": {"r²SCAN": 2.49, "HSE06": 2.77, "DD-PBE0": 3.79, "HISS": 3.94, "HSE06, relaxed": 2.85}}}, {"charge": "+1", "starting_structures": "4, of which 2 gave electrons to the conduction band", "trapped_electrons": {"of_the_highest_filled_level": "Ga with 3 O has 24% (and gains 0.42 e), In with 4 O has 13% (and gains 0.24 e)", "closest_of_those_metals": "Ga–In at 3.51 Å, against 3.57 in the perfect film"}, "film's_change": {"furthest_move": "Zn by 0.93 Å", "move_over_0.5_Å": "2 Zn", "bonds_broken": "1 Zn–O", "bonds_made": "1 Zn–O"}, "trapped_electrons'_Kohn–Sham_level_eV": {"r²SCAN": -0.5, "HSE06": -0.98, "DD-PBE0": -1.92, "HISS": -1.43, "HSE06, relaxed": -1.08}, "formation_energy_eV": {"r²SCAN": 4.2, "HSE06": 4.33, "DD-PBE0": 4.91, "HISS": 5.2, "HSE06, relaxed": 4.37}, "of_which_the_images'_correction_in_r²SCAN_eV": 0.14}, {"charge": "0", "starting_structures": "33, of which 2 gave electrons to the conduction band", "trapped_electrons": {"of_the_highest_filled_level": "Zn with 2 O has 16% (and gains 0.53 e), Ga with 3 O has 12% (and gains 0.52 e), In with 4 O has 7% (and gains 0.27 e)", "closest_of_those_metals": "Zn–Ga at 2.57 Å, against 3.19 in the perfect film"}, "film's_change": {"furthest_move": "Zn by 0.62 Å", "move_over_0.5_Å": "1 Zn", "bonds_broken": "1 Zn–O"}, "atoms_within_3.5_Å_xyz": "Zn 1.37 0.28 0.34; Ga -0.47 0.88 -1.36; In -1.06 -1.21 1.06; O -0.90 2.46 -0.52; O -1.31 0.54 2.31; Zn -0.95 2.28 1.34; O 0.87 0.73 -2.68; O 0.42 -2.74 0.93; O 2.63 -0.83 1.25; O 2.43 1.86 -0.03; O -1.94 0.60 -2.44; O -2.84 -1.43 0.06; O 0.48 -2.73 -1.93; Zn 1.25 -1.17 -2.98; O 0.80 2.41 2.34", "trapped_electrons'_Kohn–Sham_level_eV": {"r²SCAN": -1.04, "HSE06": -1.73, "DD-PBE0": -2.72, "HISS": -2.3, "HSE06, relaxed": -1.75}, "formation_energy_eV": {"r²SCAN": 3.93, "HSE06": 3.8, "DD-PBE0": 3.9, "HISS": 4.25, "HSE06, relaxed": 3.8}, "a_lower_form_one_hop_away": {"hop": "the vacancy moves", "barrier_in_r²SCAN_eV": 1.86, "formation_energy_eV": {"r²SCAN": 3.62, "HSE06": 3.49, "DD-PBE0": 3.59, "HISS": 3.99, "HSE06, relaxed": 3.49}}}], "level_(+2/0)_from_the_conduction_edge_eV": {"r²SCAN": 0.0, "HSE06": -0.2, "DD-PBE0": -0.63, "HISS": -0.44, "HSE06, relaxed": -0.24}, "that_level_with_the_lower_forms_one_hop_away_eV": {"r²SCAN": 0.57, "HSE06": 0.36, "DD-PBE0": -0.1, "HISS": 0.03, "HSE06, relaxed": 0.32}, "stable_charge_at_the_conduction_edge,_before_any_hop": {"r²SCAN": "0", "HSE06": "0", "DD-PBE0": "0", "HISS": "0", "HSE06, relaxed": "0"}, "those_methods_agree_on_it": true, "levels_with_every_charge_at_the_chosen_site_eV": {"(+2/+1)": {"r²SCAN": 0.26, "HSE06": 0.13, "DD-PBE0": -0.26, "HISS": 0.06, "HSE06, relaxed": 0.09}, "(+1/0)": {"r²SCAN": -0.27, "HSE06": -0.53, "DD-PBE0": -1.01, "HISS": -0.95, "HSE06, relaxed": -0.57}}, "correlation_energy_U_there,_the_second_electron's_level_less_the_first's_eV": {"r²SCAN": -0.53, "HSE06": -0.66, "DD-PBE0": -0.76, "HISS": -1.01, "HSE06, relaxed": -0.66}, "notes": ["At charge +1, in r²SCAN, the highest filled level lies over the conduction edge or within 0.6 eV of it, so in a larger cell the band may take its electrons.", "In r²SCAN, HSE06, HISS and relaxed HSE06, the other charge is the stable one after that hop."], "note_on_the_runs": "A run of rough relaxations has up to four, with the time of all and the steps of the longest.", "run_times": ["rough r²SCAN relaxations of a search, in our DFT code, 28 runs (167 to 168 atoms): 61 to 653 s each on 8 vCPUs (AMD EPYC).", "relaxations with a learned potential, and not DFT, 2 runs (167 atoms): 3 to 4 s each on one shared H100.", "r²SCAN relaxation and single point, in our DFT code, 4 runs (167 to 168 atoms): 249 to 427 s each on 8 vCPUs (AMD EPYC).", "single points in HSE06, DD-PBE0, HISS, with the search for lower states, in our DFT code, 4 runs (167 to 168 atoms): 39 to 161 s each on one H200.", "HSE06 relaxation and single point, in our DFT code, 4 runs (167 to 168 atoms): 25 to 77 s each on one H200.", "rough r²SCAN relaxations of a search, in our DFT code (167 atoms): 241 s on 4 vCPUs (AMD EPYC).", "the molecule O₂ in each method, in our DFT code (2 atoms): 229 s on 8 vCPUs (AMD EPYC).", "r²SCAN force constants by finite differences, in our DFT code (168 atoms): 323 s on 8 vCPUs (AMD EPYC).", "single points in r²SCAN, HSE06, DD-PBE0, HISS, with the search for lower states, in our DFT code (168 atoms): 142 s on one H200.", "single points in HSE06, with the search for lower states, in our DFT code (168 atoms): 42 s on one H200."]}